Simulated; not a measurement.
{"formula": "V6C3N", "space_group": "R3", "property": "relaxed structure and formation energy", "method": {"name": "r²SCAN", "program": "dft", "known_error": "On alloys and other crystals with few anions or none in our tests, it missed measured formation enthalpies by 0.05 eV per atom and volumes by 1.5% on average. Its competing phases and elements may have used any of our builds. Put on one zero, their energies agreed within 0.13 meV per atom in nine of ten, but about one magnetic run in fifty ended in another state."}, "notes": ["A learned potential took the relaxation's first steps, and DFT finished it. No distortion of lower symmetry was looked for, except any that an order of spins or orbitals brings, so the crystal may be unstable against one.", "The hull is built from a list of measured and predicted phases of these elements, in the same method. Most of those were relaxed by a learned potential and then loosely by DFT, which in a few left the potential's cell as it was.", "In our tests the cohesive energies of 22 transition metals missed by 0.4 eV per atom on average, and a compound carries its elements' errors in proportion.", "The states at the Fermi level are averaged over about 0.1 eV.", "A label such as V1 counts that element's sites, in the structure's order.", "The formation energy is relative to bcc V, graphite and N₂ molecules.", "Our list of phases has no other structure of this formula, so none was compared."], "values": {"formation_energy_eV_per_atom": -0.718, "energy_above_hull_meV_per_atom": 62, "cohesive_energy_eV_per_atom": 6.28, "band_gap_eV": 0.0, "states_at_fermi_level_per_eV_per_atom": 0.7, "unenhanced_sommerfeld_coefficient_mJ_per_K2_per_mol_of_atoms": 1.66, "density_g_per_cm3": 5.88, "volume_Å3_per_atom": 10.05, "magnetic_order": "none", "dimensions_of_bonding": 3, "is_polar": true, "nearest_neighbours_Å": {"V–N": 1.97, "V–C": 1.98}, "neighbours": {"V1": "3 C (1 at 1.98, 1 at 2.00 and 1 at 2.07 Å), 1 N at 2.06 Å and 12 V at 2.78 to 2.97 Å", "V2": "1 N at 1.97 Å, 3 C (1 at 1.99 and 2 at 2.07 Å) and 12 V at 2.80 to 2.98 Å", "C1": "6 V (3 at 1.99 and 3 at 2.07 Å)", "C2": "6 V (3 at 1.98 and 3 at 2.07 Å)", "C3": "6 V (3 at 2.00 and 3 at 2.07 Å)", "N": "6 V (3 at 1.97 and 3 at 2.06 Å)"}, "lowest_mixture_of_other_formulas": [{"formula": "V6C5", "space_group": "P3_112", "share_of_atoms": 0.55, "formation_energy_eV_per_atom": -0.662, "structure_is_from": "the Materials Project"}, {"formula": "V4CN", "space_group": "P2_1/c", "share_of_atoms": 0.3, "formation_energy_eV_per_atom": -0.842, "structure_is_by_analogy": true}, {"formula": "V2N", "space_group": "P-31m", "share_of_atoms": 0.15, "formation_energy_eV_per_atom": -1.094, "structure_is_from": "the Materials Project"}], "energy_above_that_mixture_meV_per_atom": 62}, "structure": {"cell": {"a": 5.024, "c": 13.797}, "sites": [["V", "9b", 0.0013, 0.6814, 0], ["V", "9b", 0.0044, 0.3246, 0.4999], ["C", "3a", 0, 0, 0.0945], ["C", "3a", 0, 0, 0.4068], ["C", "3a", 0, 0, 0.5928], ["N", "3a", 0, 0, 0.9066]], "relaxed_in": "r²SCAN", "before_relaxation": {"source": "a calculated one from the Alexandria database", "space_group": "R3", "cell": {"a": 5.049, "c": 13.904}, "sites": [["V", "9b", 0.0014, 0.682, 0], ["V", "9b", 0.0038, 0.3237, 0.5], ["C", "3a", 0, 0, 0.0939], ["C", "3a", 0, 0, 0.4073], ["C", "3a", 0, 0, 0.5926], ["N", "3a", 0, 0, 0.9069]]}}, "notes_on_the_results": {"notes": ["Through its 3 C and 1 N, each V shares edges with 4 V, and corners with 12 V (V–N/C–V 90 to 172°).", "No lower state came from starting with parallel or opposed spins. The first, coarse run had moments, which died in the relaxation."]}, "run_times": {"relaxation_and_ground_state": ["The learned potential PET-OMat, first guess at the structure, which DFT may not use (10 atoms): 12 s on 4 vCPUs (Intel Xeon).", "r²SCAN single point, 7 runs (10 atoms): from 11 s (98 k-points, spin-polarised) to 23 s (7×7×7 k-mesh, spin-polarised, light settings) on 4 vCPUs (AMD EPYC), summing to 2.0 min.", "r²SCAN single point, 6 runs: from 10 s (20 atoms, 196 k-points, spin-polarised, light settings) to 30 s (10 atoms, 7×7×7 k-mesh, spin-polarised, light settings) on 16 vCPUs (AMD EPYC), summing to 1.7 min.", "r²SCAN relaxation, 2 runs (10 atoms, 432 k-points, spin-polarised, 8 steps): 24 to 28 s each on 16 vCPUs (AMD EPYC).", "r²SCAN single point with band energies (10 atoms, 448 k-points, bands at 391 k-points): 15 s on 16 vCPUs (AMD EPYC).", "Together these used 54 vCPU-minutes."]}}